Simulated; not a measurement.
{"guest": "O", "face": "Ru(10-15)", "about": "O on the face and between the atoms under it. That bears on whether it gathers at the face of a growing film of Ru, or is buried in it. The face was cut from the crystal with a = 2.71, c = 4.28 Å. It has narrow (0001) terraces, between steps of both close-packed sorts.", "coverage": "15 O atoms in the cell, or 14.8 on each nm². One goes under the face while the others stay on their sites.", "method": "Plane-wave PAW DFT in VASP 6.6.1, with its usual datasets at 450 eV. rev-vdW-DF2 made the structures, from the proposals of the learned potential PET-MAD. RPBE, BEEF-vdW and r²SCAN+rVV10 are single points on those, with all lengths scaled to each one's own lattice. The face is an ideal one, in a small cell with no other defect, and energies are electronic unless they say otherwise. The slab is Ru78, 9.6 Å thick with its lowest 21 atoms held, in a cell of 1.01 nm² by 23.3 Å. Its k-mesh is 2×3 shifted for structures and 3×4 shifted for energies, which are extrapolated from a Gaussian smearing of 0.2 eV, and have a dipole correction. The slab's runs have no spin, and each state was tested for a magnet from one start in rev-vdW-DF2. Against rev-vdW-DF2's, lengths are +0.9% in RPBE, +0.8% in BEEF-vdW, -0.3% in r²SCAN+rVV10. A depth is measured from the surface that a ball of radius 4 Å traces as it rolls over the film's nuclei. An atom is on the face where that is negative, shallow down to 2.15 Å, and deep from there to 4.3 Å.", "search": "PET-MAD relaxed 64 layers on the lone atom's sites, and DFT 3 of them. The layer is the lowest whose atoms all stay apart and on the face. The atom that goes under is PET-MAD's most weakly bound, among those whose removal moves no other by over 0.9 Å, if there are any. PET-MAD relaxed 480 starts of that atom, on the face and under it, and found 139 minima that leave the other atoms on their sites. DFT relaxed the lowest few of each zone, and also started in up to three shallow holes where PET-MAD has no minimum. A zone's state is the lowest that ended there. Any structure in which whole planes of the film had slid was set aside, even if lower, since these values are for the unfaulted film. PET-MAD then tried 96 bands between near minima, and 48 pushes of the atom. A top is the highest saddle that DFT converged on the lowest route that was found between two states, and was followed down on both sides. A route may begin at any site on the face whose depth is less than −0.8 Å, since moves along the face are taken to be easier. A lower state or route may exist, and a hop this near the face needn't have the bulk's barrier. Last, as a test, each buried state with a film atom over 0.6 Å off its clean site was shaken at random, by about 0.08 Å an atom, and relaxed again. One such shake can miss an unstable state.", "known_errors": ["Our check against measurements, mostly quoted ones, had only lone atoms in pure metals, with no halogen and only two on a lattice site. It added the interstitials' zero-point energies. For the deepest H's energy against the enthalpy of solution in the bulk, in 14 cases (H), rev-vdW-DF2 was off by a mean 0.11 eV (24% of their mean size), and by 21% in the changes between them, which met our mark. The first figure is 42% in RPBE, 52% in BEEF-vdW and 23% in r²SCAN+rVV10. For the face's state against the deepest, beside the enthalpy of segregation, in 15 cases (C, S, Si and H), rev-vdW-DF2 was off by a mean 0.29 eV (23% of their mean size), and by 56% in the changes between them, which missed our mark. The first figure is 25% in RPBE, 25% in BEEF-vdW and 30% in r²SCAN+rVV10. Those on a lattice site were off by 0.70 eV (50%) and 0.75 eV (79%), against measurements that we had marked beforehand as weak.", "For the barriers against measured ones, most of which are of diffusion in the bulk and were set beside the inner hop's, in 15 cases (C, H, N and O), rev-vdW-DF2 was off by a mean 0.24 eV (18% of their mean size), and by 34% in the changes between them, which missed our mark. The first figure is 17% in RPBE, 19% in BEEF-vdW and 19% in r²SCAN+rVV10.", "In random samples, the differences between a case's states and tops moved by a mean 0.01 eV (1% of their mean size) and at most 0.10 eV, in 174 cases, with two more k-points each way in rev-vdW-DF2. Lone atoms' formation energies then moved by a mean 0.01 eV (1% of their mean size) and at most 0.14 eV, in 171 cases. The Bader charges' grid wasn't tested.", "Our DFT code, a second code with its own datasets, differed on the energies between states and tops by a mean 0.02 eV (1% of their mean size) and at most 0.14 eV, in 122 cases, and in r²SCAN+rVV10 by a mean 0.02 eV (1% of their mean size) and at most 0.15 eV, in 122 cases. It didn't repeat the formation energies.", "On lattice sites, a larger slab moved those differences in rev-vdW-DF2 by a mean 0.11 eV (13% of their mean size) and at most 0.53 eV, in 18 cases, and the formation energies by a mean 0.09 eV (5% of their mean size) and at most 0.59 eV, in 20 cases.", "Between the atoms, a larger slab moved those differences in rev-vdW-DF2 by a mean 0.08 eV (4% of their mean size) and at most 0.37 eV, in 9 cases, and the formation energies by a mean 0.05 eV (4% of their mean size) and at most 0.20 eV, in 9 cases.", "With three times the starts, on the same potential, 1 of 119 states and 1 of 15 tops were new or over 0.05 eV lower."], "states": {"on the face": {"mean_formation_energy_eV": {"from": "H2O less H2, in the gas", "rev-vdW-DF2": 0.07, "RPBE": 0.49, "BEEF-vdW": 0.28, "r²SCAN+rVV10": 0.07, "range": "0.42 eV, 185% of their mean size", "signs": "agree"}, "in_rev-vdW-DF2": {"depth_Å": -1.5, "height_over_the_clean_face's_outermost_atoms_Å": 0.78, "nearest_neighbours_Å": {"Ru": [1.95, 1.99, 1.99]}, "nearest_other_guest_Å": 2.71, "bader_charge_e": -0.7, "largest_move_of_a_film_atom_Å": 0.29, "strain_energy_of_the_film_without_its_guests_on_the_structures_mesh_eV": 2.3, "wavenumbers_cm-1": "483 498 524", "it_and_its_neighbours_Å": "O 0.00 0.00 0.78; Ru -1.87 -0.21 0.28; Ru 0.48 -1.31 -0.64; Ru 0.19 1.38 -0.64; O 4.60 1.91 1.43; O -2.51 1.09 1.52; O -4.90 3.52 0.03; O 6.16 -3.42 0.98; O 1.86 4.29 -0.02; O -0.28 2.69 0.78; O 0.30 -2.69 0.78; O -2.24 -1.61 1.51; O 2.08 1.59 -0.03; O -4.32 -1.79 0.03; O -4.61 0.86 0.08; O -2.81 3.78 1.51; O 2.37 -1.11 -0.03; O 4.90 -0.87 1.43"}}, "shallow": {"energy_over_that_on_the_face_eV": {"rev-vdW-DF2": 1.65, "RPBE": 1.64, "BEEF-vdW": 1.48, "r²SCAN+rVV10": 1.66, "range": "0.18 eV, 11% of their mean size", "signs": "agree"}, "in_rev-vdW-DF2": {"depth_Å": 0.58, "height_over_the_clean_face's_outermost_atoms_Å": -0.89, "nearest_neighbours_Å": {"Ru": [1.97, 1.98, 2.02, 2.04]}, "nearest_other_guest_Å": 2.63, "bader_charge_e": -0.88, "largest_move_of_a_film_atom_Å": 1.14, "strain_energy_of_the_film_without_its_guests_on_the_structures_mesh_eV": 4.27, "wavenumbers_cm-1": "442 485 601", "it_and_its_neighbours_Å": "O 0.00 0.00 -0.89; Ru 0.77 0.41 0.88; Ru -1.89 -0.20 -1.46; Ru 0.26 1.45 -2.27; Ru 0.57 -1.32 -2.34; O 0.44 -3.79 1.38; O 5.63 3.27 1.52; O 3.97 -2.37 0.04; O 1.68 -1.24 0.95; O -1.91 -1.59 -0.03; O -4.01 -3.22 0.79; O -4.29 -0.40 0.77; O 5.91 0.71 1.51; O -2.65 3.77 -0.01; O 3.71 0.39 0.05; O 3.37 3.10 0.11; O 6.06 -2.06 1.50; O -2.28 1.13 0.00; O 0.43 1.88 1.81"}}, "deep": {"energy_over_that_on_the_face_eV": {"rev-vdW-DF2": 2.65, "RPBE": 2.66, "BEEF-vdW": 2.63, "r²SCAN+rVV10": 2.76, "range": "0.13 eV, 5% of their mean size", "signs": "agree"}, "in_rev-vdW-DF2": {"depth_Å": 3.69, "height_over_the_clean_face's_outermost_atoms_Å": -4.51, "nearest_neighbours_Å": {"Ru": [1.88, 1.92, 1.92, 1.93]}, "nearest_other_guest_Å": 4.97, "bader_charge_e": -0.92, "largest_move_of_a_film_atom_Å": 0.48, "strain_energy_of_the_film_without_its_guests_on_the_structures_mesh_eV": 3.65, "wavenumbers_cm-1": "592 609 748", "it_and_its_neighbours_Å": "O 0.00 0.00 -4.51; Ru 0.67 0.07 -2.76; Ru 0.41 1.54 -5.59; Ru 0.73 -1.41 -5.59; Ru -1.91 -0.21 -4.70; O 4.44 -2.20 1.49; O -2.45 -3.06 1.54; O -4.97 -0.58 0.06; O 5.21 0.57 1.02; O 1.79 0.19 0.12; O -0.35 -1.51 0.91; O -0.67 1.39 0.92; O -3.06 2.46 1.54; O 1.90 -2.58 0.12; O -5.27 2.18 0.08; O -4.68 -3.22 0.12; O -2.87 -0.31 1.52; O 1.30 2.92 0.12; O 3.86 3.10 1.49"}}}, "barriers": {"rates": "By transition-state theory for one atom, at kT/h over the highest in free energy of the top and the two states, with no tunnelling or count of equivalent paths. Only that atom vibrates, harmonically and as in rev-vdW-DF2, with modes under 50 cm⁻¹ raised to that. At a top it has the two modes across its own motion.", "°C": [200, 300, 400], "from the face to the shallow state": {"route": "PET-MAD's route has 2 saddles, of which DFT tried the highest 2. DFT tried the tops of 2 routes.", "inward": {"barrier_eV": {"rev-vdW-DF2": 2.34, "RPBE": 2.2, "BEEF-vdW": 2.12, "r²SCAN+rVV10": 2.39, "range": "0.27 eV, 12% of their mean size"}, "rev-vdW-DF2_zero_point_change_to_the_top_eV": -0.02, "rev-vdW-DF2_prefactor_at_300_°C_per_s": "7.8e+12", "log10_rate_constant_per_s": {"rev-vdW-DF2": [-11.9, -7.5, -4.4], "RPBE": [-10.3, -6.2, -3.4], "BEEF-vdW": [-9.5, -5.6, -2.8], "r²SCAN+rVV10": [-12.3, -7.9, -4.8], "range": [2.8, 2.3, 2.0]}}, "outward": {"barrier_eV": {"rev-vdW-DF2": 0.7, "RPBE": 0.56, "BEEF-vdW": 0.64, "r²SCAN+rVV10": 0.73, "range": "0.17 eV, 26% of their mean size"}, "rev-vdW-DF2_zero_point_change_to_the_top_eV": -0.03, "rev-vdW-DF2_prefactor_at_300_°C_per_s": "7.8e+12", "log10_rate_constant_per_s": {"rev-vdW-DF2": [5.7, 7.0, 7.9], "RPBE": [7.1, 8.2, 8.9], "BEEF-vdW": [6.3, 7.5, 8.3], "r²SCAN+rVV10": [5.4, 6.7, 7.7], "range": [1.7, 1.5, 1.2]}}, "top_in_rev-vdW-DF2": {"depth_Å": -1.12, "height_over_the_clean_face's_outermost_atoms_Å": 0.7, "nearest_neighbours_Å": {"Ru": [1.84, 1.92], "O": [2.24]}, "nearest_other_guest_Å": 2.24, "bader_charge_e": -0.71, "largest_move_of_a_film_atom_Å": 1.51, "strain_energy_of_the_film_without_its_guests_on_the_structures_mesh_eV": 4.58, "wavenumbers_cm-1": "486 630", "it_and_its_neighbours_Å": "O 0.00 0.00 0.70; Ru 1.31 1.23 1.09; Ru 0.86 -1.62 0.13; O -1.85 -1.00 -0.08; O 0.63 -3.17 1.03; O 5.80 3.88 1.50; O 4.22 -1.79 0.03; O 2.25 -0.54 1.16; O -3.82 -2.61 0.76; O -4.08 0.22 0.76; O 6.15 1.34 1.51; O -1.55 -3.68 -0.04; O 4.00 1.00 0.01; O 3.52 3.67 0.06; O 6.28 -1.43 1.49; O -2.02 1.75 -0.02; O 0.95 2.77 1.89"}, "minima_on_its_two_sides_in_rev-vdW-DF2": {"outer": {"is": "on the face", "depth_Å": -1.7, "eV_against_the_top_on_the_structures_mesh": -0.82}, "inner": {"is": "on the face", "depth_Å": -0.15, "eV_against_the_top_on_the_structures_mesh": -0.3}}}, "from the shallow state to the deep state": {"route": "PET-MAD's route has 4 saddles, of which DFT tried the highest 3.", "inward": {"barrier_eV": {"rev-vdW-DF2": 2.47, "RPBE": 2.42, "BEEF-vdW": 2.49, "r²SCAN+rVV10": 2.65, "range": "0.23 eV, 9% of their mean size"}, "rev-vdW-DF2_zero_point_change_to_the_top_eV": -0.01, "rev-vdW-DF2_prefactor_at_300_°C_per_s": "6.7e+12", "log10_rate_constant_per_s": {"rev-vdW-DF2": [-13.4, -8.8, -5.5], "RPBE": [-12.8, -8.3, -5.2], "BEEF-vdW": [-13.6, -9.0, -5.7], "r²SCAN+rVV10": [-15.3, -10.4, -6.9], "range": [2.5, 2.1, 1.7]}}, "outward": {"barrier_eV": {"rev-vdW-DF2": 1.46, "RPBE": 1.39, "BEEF-vdW": 1.34, "r²SCAN+rVV10": 1.54, "range": "0.20 eV, 14% of their mean size"}, "rev-vdW-DF2_zero_point_change_to_the_top_eV": -0.04, "rev-vdW-DF2_prefactor_at_300_°C_per_s": "9.3e+12", "log10_rate_constant_per_s": {"rev-vdW-DF2": [-2.3, 0.4, 2.3], "RPBE": [-1.5, 1.1, 2.9], "BEEF-vdW": [-1.0, 1.5, 3.2], "r²SCAN+rVV10": [-3.1, -0.3, 1.7], "range": [2.1, 1.8, 1.5]}}, "top_in_rev-vdW-DF2": {"depth_Å": 3.63, "height_over_the_clean_face's_outermost_atoms_Å": -4.5, "nearest_neighbours_Å": {"Ru": [1.85, 1.89, 1.89]}, "nearest_other_guest_Å": 4.78, "bader_charge_e": -0.93, "largest_move_of_a_film_atom_Å": 0.53, "strain_energy_of_the_film_without_its_guests_on_the_structures_mesh_eV": 3.97, "wavenumbers_cm-1": "589 761", "it_and_its_neighbours_Å": "O 0.00 0.00 -4.50; Ru -0.35 -0.04 -2.68; Ru -0.40 1.48 -5.61; Ru -0.08 -1.53 -5.61; O 3.60 -2.29 1.49; O -3.32 -3.17 1.57; O -5.81 -0.68 0.06; O 4.37 0.47 1.02; O 0.95 0.10 0.18; O -1.21 -1.66 0.98; O -1.53 1.35 0.98; O -3.94 2.38 1.56; O 1.06 -2.67 0.11; O -6.12 2.09 0.08; O -5.53 -3.32 0.13; O -3.72 -0.40 1.55; O 0.46 2.83 0.11; O 3.02 3.01 1.48"}, "minima_on_its_two_sides_in_rev-vdW-DF2": {"outer": {"is": "deep", "depth_Å": 3.34, "eV_against_the_top_on_the_structures_mesh": -0.9}, "inner": {"is": "deep", "depth_Å": 3.69, "eV_against_the_top_on_the_structures_mesh": -1.48}}}}, "run_times": ["rev-vdW-DF2 single points on a crystal at several volumes in VASP (2 atoms): 370 s on 16 vCPUs (AMD EPYC).", "RPBE single points on a crystal at several volumes in VASP (2 atoms): 45 s on 16 vCPUs (AMD EPYC).", "BEEF-vdW single points on a crystal at several volumes in VASP (2 atoms): 384 s on 16 vCPUs (AMD EPYC).", "r²SCAN+rVV10 single points on a crystal at several volumes in VASP (2 atoms): 132 s on 16 vCPUs (AMD EPYC).", "a search with the learned potential PET-MAD, 9 runs (78 to 93 atoms): 25 to 5,730 s each on 16 vCPUs (AMD EPYC, Intel Xeon).", "rev-vdW-DF2 relaxation of a slab in VASP, with the learned potential PET-MAD choosing the steps, 20 runs (78 to 93 atoms): 1,536 to 9,731 s each on 16 vCPUs (AMD EPYC, Intel Xeon).", "rev-vdW-DF2 single point on a slab in VASP, with Bader's charges by critic2, 10 runs (78 to 93 atoms): 1,188 to 3,051 s each on 16 vCPUs (AMD EPYC, Intel Xeon).", "RPBE, BEEF-vdW and r²SCAN+rVV10 single points on a slab in VASP, 6 runs (78 to 93 atoms): 9,072 to 11,263 s each on 16 vCPUs (AMD EPYC, Intel Xeon).", "rev-vdW-DF2 test for spin in VASP (78 atoms): 2,540 s on 16 vCPUs (AMD EPYC).", "rev-vdW-DF2 test for spin, force constants of a guest, and single point without it in VASP, 6 runs (93 atoms): 4,598 to 8,090 s each on 16 vCPUs (AMD EPYC, Intel Xeon).", "rev-vdW-DF2 search for a saddle in VASP, with the learned potential PET-MAD choosing the steps, 6 runs (93 atoms): 4,459 to 9,934 s each on 16 vCPUs (AMD EPYC, Intel Xeon).", "rev-vdW-DF2 relaxations from a saddle's two sides in VASP, with the learned potential PET-MAD choosing the steps, 2 runs (93 atoms): 5,743 to 13,246 s each on 16 vCPUs (AMD EPYC).", "rev-vdW-DF2 band between two minima in VASP, with the learned potential PET-MAD choosing the steps (93 atoms): 18,181 s on 32 vCPUs (AMD EPYC).", "rev-vdW-DF2 relaxation of a molecule, and its single points in four functionals, in VASP, 2 runs (2 to 3 atoms): 132 to 209 s each on 16 vCPUs (AMD EPYC)."]}